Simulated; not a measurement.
{"formula": "MgTi3N4", "space_group": "Cmmm", "property": "band gap", "method": {"name": "HSE06, without phonons or spin–orbit coupling", "program": "dft", "known_error": "In our tests HSE06 closed several narrow gaps, of up to 0.3 eV, and an optical one of 0.75 eV. A zero can also be false where the real crystal has a lower symmetry."}, "notes": ["The calculation keeps the crystal's symmetry, so it could miss a gap that needs orbitals or charges to order, or atoms to pair."], "structure": {"cell": {"a": 6.009, "b": 8.48, "c": 2.995}, "sites": [["Mg", "2a", 0, 0, 0], ["Ti", "2b", 0.5, 0, 0], ["Ti", "4f", 0.25, 0.25, 0.5], ["N", "4h", 0.2582, 0, 0.5], ["N", "4i", 0, 0.2522, 0]], "relaxed_in": "r²SCAN", "starting_structure": "a calculated one from the Alexandria database"}, "values": {"band_gap_eV": 0.0}, "ground_state": {"method": "r²SCAN", "program": "dft", "energy_above_hull_meV_per_atom": 0, "band_gap_eV": 0.0, "magnetic_order": "none"}, "run_times": {"this_property": ["HSE06 single point with band energies (8 atoms, 250 k-points, bands at 5 k-points): 65 s on 16 vCPUs (AMD EPYC).", "HSE06 single point (8 atoms, 250 k-points): 40 s on 16 vCPUs (AMD EPYC).", "Together these used 28 vCPU-minutes."]}}